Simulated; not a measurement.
{"series": "Ru(tmm)(CO)3* → Ru(tmm)(CO)2* + CO* (tmm is trimethylenemethane, C4H6) on Ru(0001)", "what_changes": "the layer that covers the face", "about": "These values are gathered from the members' own records, and the series may have further members that aren't given here. A pair of members is compared in the methods that have both. The methods disagree on it if two put it in opposite orders, each by more than any stated margin, and it's otherwise too close to tell if one is within that margin. Signs are counted likewise. A percentage is null where the mean size is within the margin. Agreement between methods doesn't show that they're right.", "quantities": [{"quantity": "the top above the free molecule, in eV", "methods_and_checks": ["Plane-wave PAW DFT. rev-vdW-DF2 made the structures and vibrations, from starts that learned potentials proposed, and r²SCAN+rVV10, optB88-vdW and RPBE are single points on those structures. optB88-vdW is close kin to rev-vdW-DF2, so their agreement shows little. RPBE has no dispersion, so it binds large fragments too weakly, to the slab and to each other. A star marks what is adsorbed. Energies are electronic, with no zero-point energy unless they say so. PET-MAD ran with D3 dispersion. A covered cell keeps its whole layer, and no barrier to getting through that is counted. Against 15 barriers of small molecules on Ru, Rh, Ir and NiAl, derived from measurements (three are those of functionals that match molecular beams, one of them RPBE), the mean absolute error was 0.41 eV (46% of the mean size) in rev-vdW-DF2, 0.50 (55%) in r²SCAN+rVV10, 0.35 (39%) in optB88-vdW and 0.16 (18%) in RPBE. On average rev-vdW-DF2 put the 7 from the gas 0.56 eV (77%) too low, the 5 splittings on the surface 0.29 eV (31%) too low and the 3 recombinations 0.28 eV (22%) too high. In rev-vdW-DF2, 29 differences between them of over 0.2 eV (0.87 on average) were 58% off, and 86% had the right sign. So rev-vdW-DF2 missed our pass mark (0.2 eV and 25%, with differences under 50% off and 85% right in sign). RPBE met it. Trends between faces are barely tested. No measured case had a halogen, a precursor or a large ligand, or was on Mo or a silicide. That check is of clean faces. Among spectators only two values were checked, water's binding among O on Ru and CO's barrier to burning among O on Rh (with 0.44 of a layer, against the measured 0.5), and the mean absolute error was 0.18 eV (20% of the mean size) in rev-vdW-DF2, 0.33 (37%) in r²SCAN+rVV10, 0.18 (21%) in optB88-vdW and 0.27 (30%) in RPBE. These are too few for a pass."], "members": [{"member": "none", "note": "The saddle's mode hardly changes the reacting Ru–C distance, so it's mainly another motion, such as a turn, a slide or an approach to the slab.", "rev-vdW-DF2": -3.14, "r²SCAN+rVV10": -3.71, "optB88-vdW": -2.98, "RPBE": -0.78}, {"member": "tmm*, 3 in the cell, or 1.9 a nm² (tmm is trimethylenemethane, C4H6)", "note": "Its own record lists doubts.", "rev-vdW-DF2": -3.09, "r²SCAN+rVV10": -3.7, "optB88-vdW": -2.94, "RPBE": -0.12}, {"member": "tmm*, 5 in the cell, or 3.1 a nm² (tmm is trimethylenemethane, C4H6)", "note": "Its own record lists doubts.", "rev-vdW-DF2": 0.47, "r²SCAN+rVV10": -0.04, "optB88-vdW": 0.65, "RPBE": 4.02}, {"member": "NH*, 6 in the cell, or 3.8 a nm²", "note": "On the lowest proposed path DFT found no saddle, and its start relaxed straight to the products. Its own record lists doubts.", "rev-vdW-DF2": -3.08, "r²SCAN+rVV10": -3.59, "optB88-vdW": -2.9, "RPBE": -0.61}, {"member": "O*, 8 in the cell, or 5.0 a nm²", "note": "Its own record lists doubts.", "r²SCAN+rVV10": -2.95, "optB88-vdW": -2.27, "RPBE": -0.03}, {"member": "CO*, 12 in the cell, or 7.5 a nm²", "note": "The Ru–C distance is already 2.63 Å in the minimum before this saddle, which is past what counts as a bond. Its own record lists doubts.", "rev-vdW-DF2": -2.66, "r²SCAN+rVV10": -3.09, "optB88-vdW": -2.23, "RPBE": 1.48}, {"member": "H*, 12 in the cell, or 7.5 a nm²", "note": "On the lowest proposed path DFT found no saddle, and its start relaxed straight to the products. Its own record lists doubts.", "rev-vdW-DF2": -3.06, "r²SCAN+rVV10": -3.63, "optB88-vdW": -2.9, "RPBE": -0.68}, {"member": "NH*, 12 in the cell, or 7.5 a nm²", "note": "The Ru–C distance is already 2.62 Å in the minimum before this saddle, which is past what counts as a bond. Its own record lists doubts. ", "rev-vdW-DF2": -2.04, "r²SCAN+rVV10": -2.71, "optB88-vdW": -1.9, "RPBE": 0.86}, {"member": "H*, 16 in the cell, or 10.1 a nm²", "note": "Its own record lists doubts.", "rev-vdW-DF2": -2.88, "r²SCAN+rVV10": -3.42, "optB88-vdW": -2.76, "RPBE": -0.55}, {"member": "O*, 16 in the cell, or 10.1 a nm²", "note": "Its own record lists doubts.", "rev-vdW-DF2": -1.2, "r²SCAN+rVV10": -1.83, "optB88-vdW": -1.19, "RPBE": 1.45}]}]}